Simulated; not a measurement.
{"formula": "LaTaO4", "space_group": "C2/c", "property": "refractive index and optical absorption", "method": {"name": "r²SCAN by independent particles, moved to HSE06's gap, without excitons, local fields, phonons or spin–orbit coupling", "program": "dft", "known_error": "In our tests on 54 crystals with direct gaps over 1.2 eV, it missed the refractive index measured below the gap by 3% on average, while Abbe numbers were about a quarter too high, and absorption near the edge was often only half the measured."}, "notes": ["r²SCAN misplaces the f levels of La, so the transitions from or to them are unreliable.", "The onsets share the error of HSE06's gap. In our tests on 35 oxides of early transition metals to which it gave over 4 eV, HSE06's gap was always wider than the measured one, mostly an edge of absorption, by 1.0 eV on average.", "Coordinates of k are in the reciprocal axes of the conventional cell.", "The remaining notes are on the crystal's structure and ground state.", "In a wide-gap oxide of Ti, V, Nb, Ta, Mo or W, the gap in r²SCAN is typically 0 to 15% below the measured edge of absorption, by our tests."], "structure": {"cell": {"a": 7.251, "b": 11.479, "c": 5.153, "beta": 129.34}, "sites": [["La", "4e", 0, 0.1328, 0.25], ["Ta", "4e", 0, 0.5969, 0.25], ["O", "8f", 0.1483, 0.2967, 0.6623], ["O", "8f", 0.2299, 0.4683, 0.196]], "relaxed_in": "r²SCAN", "starting_structure": "a calculated one from the Alexandria database"}, "values": {"refractive_index_at_long_wavelengths": 2.03, "electronic_permittivity": 4.14, "refractive_index_at_589_nm": 2.07, "refractive_index_at_589_nm_by_polarisation": {"along b": 2.04, "at 58° from a": 2.05, "at 19° from c": 2.12}, "birefringence_at_long_wavelengths": 0.071, "birefringence_at_589_nm": 0.077, "abbe_number": 41, "onset_of_direct_absorption_at_1_per_μm_eV": 5.94, "onset_above_band_gap_eV": 0.25, "onset_of_direct_absorption_at_10_per_μm_eV": 6.15, "direct_absorption_at_589_nm_per_μm": 0, "efficiency_of_an_ideal_solar_cell_0.5_μm_thick_by_direct_absorption_percent": 0.0}, "measured": ["Measured on LaTaO4 (monoclinic P21/c): electronic permittivity 4.63 (ceramic, 300 K, infrared reflectivity fit)."], "ground_state": {"method": "r²SCAN", "program": "dft", "energy_above_hull_meV_per_atom": 0, "magnetic_order": "none"}, "notes_on_the_results": {"notes": ["Every transition is moved up by 1.07 eV, which makes the least direct gap 5.87 eV, as in HSE06. The band gap in HSE06 is 5.69 eV, and without phonons nothing is absorbed between the two.", "The transition across r²SCAN's least direct gap, at a point near k = (0, 0.8, 0), is weak: its Kane energy 2|p|²/m is 0.14 eV, as a mean over polarisations. The first transition at that point whose mean Kane energy is 1 eV or more lies 0.14 eV higher.", "Some polarisation reaches 1 per μm at 5.90 eV, and at 6.08 eV all of them do, a spread of 0.18 eV. The first polarisation lies nearly perpendicular to the bc plane and the last along b, 90° apart.", "Up to 13 eV, the mean ε₂, smoothed, has peaks of 5.6 at 7.4 eV and 6.0 at 10.1 eV."]}, "run_times": {"this_property": ["HSE06 single point with band energies (12 atoms, 36 k-points, bands at 8 k-points): 19 s on 16 vCPUs (AMD EPYC).", "r²SCAN single point with independent-particle optics, 2 runs (12 atoms, 112 k-points): 17 s (1 k-point for the optics, 58 empty bands) and 6.2 min (71 empty bands) on 4 vCPUs (AMD EPYC).", "Together these used 31 vCPU-minutes."]}}